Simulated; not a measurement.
{"formula": "AgI", "space_group": "P6_3mc", "property": "relaxed structure and ground state", "method": {"name": "BEEF-vdW", "program": "VASP 6.6.1", "in_general": "The crystal is relaxed with density functional theory in VASP, a plane-wave PAW code, using BEEF-vdW, a nonlocal van der Waals functional that was trained on molecules, solids and surfaces, with spin. DFT starts from a learned potential's guess (PET-MAD or PET-OMat) where that lies near the starting structure, and from the starting structure too where the guess goes far. A few collinear magnetic orders are tried wherever a moment survives, and the relaxation keeps the starting symmetry unless such an order lowers it. All this is at 0 K, for perfectly ordered crystals, without zero-point energy, spin–orbit coupling or a Hubbard U. VASP gives the energies, forces and stresses, and our own optimiser moves the atoms and the cell, with the stress corrected for the finite cutoff.", "caveats": ["Spin–orbit coupling, which is left out, may narrow this gap. In our tests on 207 iodides, pooled over methods from PBE and r²SCAN to hybrids and G₀W₀, it took 0.2 eV off the gap in the median, and up to 0.5."]}, "values": {"volume_Å3_per_atom": 38.37, "density_g_per_cm3": 5.08, "formation_energy_eV_per_atom": -0.285, "band_gap_eV": 1.5, "least_direct_gap_eV": 1.5, "magnetic_order": "none"}, "structure": {"cell": {"a": 4.759, "c": 7.826}, "sites": [["Ag", "2b", "1/3", "2/3", 0], ["I", "2b", "1/3", "2/3", 0.3731]], "relaxed_in": "BEEF-vdW", "starting_structure": "a measured one from the Crystallography Open Database", "before_relaxation": {"space_group": "P6_3mc", "cell": {"a": 4.59, "c": 7.52}, "sites": [["Ag", "2b", "1/3", "2/3", 0], ["I", "2b", "1/3", "2/3", 0.37]]}}, "measured": ["Measured at an unlisted temperature: a = 4.590 Å and c = 7.520 Å (Helmholz, The Journal of Chemical Physics, 1935; COD 1011025). Cells that old were often given in kX units, and so may be 0.2% too short. The relaxed volume is 11.9% larger. In the measured cell, the relaxed fractional coordinates put every atom within 0.02 Å of its measured place."], "notes_on_the_results": {"notes": ["Relaxed AgI: space group P6_3mc, 4 atoms in the primitive cell, 38.37 Å³ per atom, 5.08 g/cm³", "Neighbours: Ag has 4 I at 2.92 Å [AgI₄ tetrahedron]. I has 4 Ag at 2.92 Å.", "Formation energy: −0.285 eV per atom, from fcc Ag (space group Fm-3m) and solid I₂ (space group Cmce).", "Magnetism: no moments survive from a start with parallel spins.", "Band gap (BEEF-vdW): 1.50 eV, direct, at Γ. Spin–orbit coupling, which is left out, may narrow this gap. In our tests on 207 iodides, pooled over methods from PBE and r²SCAN to hybrids and G₀W₀, it took 0.2 eV off the gap in the median, and up to 0.5."]}, "run_times": {"this_calculation": ["The learned potential PET-MAD, first guess at the structure, which DFT may not use (4 atoms): 11 s on 4 vCPUs (AMD EPYC).", "VASP, BEEF-vdW single point (4 atoms, 48 k-points, spin-polarised, light settings): 20 s on 16 vCPUs (AMD EPYC).", "The learned potential PET-OMat, finite-difference Hessian to precondition DFT's relaxation, 2 runs (4 atoms): 8 to 10 s each on 4 vCPUs (Intel Xeon).", "VASP, BEEF-vdW relaxation, 2 runs (4 atoms): 1.8 min (196 k-points, 3 steps) and 1.9 min (48 k-points, 4 steps) on 16 vCPUs (AMD EPYC).", "VASP, BEEF-vdW single point with band energies (4 atoms, 75 k-points, bands at 63 k-points): 2.0 min on 16 vCPUs (AMD EPYC).", "Together these used 99 vCPU-minutes."]}}